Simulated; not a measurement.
{"formula": "Ag2Hf(PO4)2", "space_group": "P-3", "property": "dielectric response", "method": {"name": "r²SCAN perturbation theory, at 0 K", "program": "dft", "known_error": "In our tests against measurements, in r²SCAN, electronic permittivities under 5, in transition metals' compounds, were typically 10% off (4 crystals), and static ones under 20 were 4% off (85, mostly measured at room temperature)."}, "notes": ["The indices and the reflectance, at normal incidence, hold well below the gap and above the vibrations, and the polarisability is by Clausius and Mossotti's relation. A single permittivity is a mean over directions, and the single index and the reflectance follow from the mean electronic permittivity. The principal indices are listed lowest first, and the birefringence is their spread.", "Tensors have x along a and y in the plane of a and b, and a Born tensor is that of the atom at its site's listed position, with a row for each direction of the field. An element's sites are numbered in the structure's order.", "The listed frequencies are harmonic, at Γ and transverse, with each degenerate set given once. Stability away from Γ wasn't calculated.", "The values leave out spin–orbit coupling.", "The remaining notes are on the crystal's structure and ground state.", "r²SCAN puts Cu's and Ag's filled d levels too high, so such a compound's gap is typically 0.8 to 1.5 eV too narrow, and can close."], "structure": {"cell": {"a": 5.025, "c": 8.416}, "sites": [["Ag", "2d", "1/3", "2/3", 0.3482], ["Hf", "1a", 0, 0, 0], ["P", "2d", "1/3", "2/3", 0.7901], ["O", "2d", "1/3", "2/3", 0.6119], ["O", "6g", 0.0652, 0.3614, 0.8556]], "relaxed_in": "r²SCAN", "starting_structure": "a calculated one, made by putting other elements into a structure from the Materials Project or the Crystallography Open Database and relaxing it with the learned potential PET-OMat"}, "values": {"static_permittivity": 12.1, "electronic_permittivity": 3.12, "ionic_permittivity": 9.01, "refractive_index": 1.77, "principal_refractive_indices": [1.765, 1.765, 1.772], "birefringence": 0.007, "reflectance_below_the_gap": 0.077, "electronic_polarisability_Å3_per_formula_unit": 18.2, "static_permittivity_tensor": [[14.8, 0, 0], [0, 14.8, 0], [0, 0, 6.75]], "electronic_permittivity_tensor": [[3.11, 0, 0], [0, 3.11, 0], [0, 0, 3.14]], "born_charges_e": [{"site": "Ag", "mean": 1.39, "tensor": [[1.21, -0.01, 0], [0.01, 1.21, 0], [0, 0, 1.74]]}, {"site": "Hf", "mean": 5.39, "tensor": [[5.58, 0.54, 0], [-0.54, 5.58, 0], [0, 0, 5.01]]}, {"site": "P", "mean": 3.9, "tensor": [[4.0, -0.39, 0], [0.39, 4.0, 0], [0, 0, 3.72]]}, {"site": "O1", "mean": -1.73, "tensor": [[-1.27, 0.08, 0], [-0.08, -1.27, 0], [0, 0, -2.63]]}, {"site": "O2", "mean": -2.09, "tensor": [[-1.51, -0.1, -0.18], [-0.14, -2.98, 1.15], [-0.17, 0.97, -1.78]]}], "infrared_active_frequencies_cm-1": [51, 103, 148, 200, 203, 346, 389, 533, 574, 956, 984, 1140], "permittivity_that_each_adds": [4.2, 0.12, 0.33, 0.25, 2.67, 0.33, 0.1, 0.09, 0.2, 0.52, 0.08, 0.12], "other_optical_frequencies_cm-1": [47, 89, 108, 209, 227, 375, 420, 551, 579, 980, 1023, 1208], "highest_polar_longitudinal_frequency_cm-1": 1219}, "ground_state": {"method": "r²SCAN", "program": "dft", "energy_above_hull_meV_per_atom": 51, "magnetic_order": "none"}, "notes_on_the_results": {"notes": ["Of the 9.01 that the ions add to the mean permittivity, 4.20 comes from the vibration at 51 cm⁻¹ (kinetic energy 56% Ag, 24% O and 15% Hf) and 2.67 from that at 203 cm⁻¹ (47% O and 44% Hf). The polar vibrations' mean frequency, weighted by what each adds and taken over inverse squares, is 73 cm⁻¹.", "The lowest optical vibration's kinetic energy is 93% Ag, and the highest one's 60% O and 40% P.", "The structure's symmetry forbids piezoelectricity."]}, "run_times": {"this_property": ["r²SCAN DFPT Γ-point phonons, permittivity and Born charges with their ground state (13 atoms, 75 k-points, further k-points of its own for the field's response): 42 s on 16 vCPUs (Intel Xeon)."]}}